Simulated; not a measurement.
{"step": "Si–O + a free H atom → Si• + H–O", "site": "one of the stack's own Si–O bonds", "place": "0.6 Å into the amorphous SiO₂ from interface 1, monoclinic HfO₂(001) under amorphous SiO₂", "stack": "monoclinic HfO₂(001) on amorphous SiO₂", "series": ["the reactions of one bond (at Si171–O248, one of the stack's own Si–O bonds) in a stack of monoclinic HfO₂(001) on amorphous SiO₂, by the reagent"], "model": "The clean cell has 267 atoms and is 11.5 × 11.6 Å in the plane. It repeats 13 Å of monoclinic HfO₂ and 14 Å of amorphous SiO₂, with no vacuum. The periodic stack has 13 Å of monoclinic HfO₂(001), at its own lattice, and 14 Å of amorphous SiO₂, with two abrupt interfaces and no hydrogen. The glass was melted and quenched between the crystal's faces, with springs to keep the crystal whole, on the learned potential NEP89, and then annealed on the learned potential PET-MAD, while a restraint kept the layers from polarising along the normal. This one was chosen from 8 that r²SCAN relaxed, by their energies, gaps, built-in fields and odd coordinations. r²SCAN aged it by keeping whichever of 377 local disturbances lowered it, and relaxed its atoms and its period. It is one model of many possible local structures.", "method": "Plane-wave PAW DFT in our DFT code, with waves that fade out about a cutoff of 510 eV and end at 561, the one k-point (¼, ¼, ¼) and 0.01 eV of Gaussian smearing. A model of springs sketched routes for this step, with its possible partners and the sides from which they meet. PET-MAD and another learned potential followed those, and proposed 4 routes. The meta-GGA r²SCAN took a single point at each one's top, and relaxed the ends of each, with all atoms free in a fixed lattice. It ran a climbing-image nudged elastic band of five inner images on 1 of them. The screened hybrid HSE06 then relaxed that route's ends and band again. The values in the double range-separated hybrid HISS and the long-range corrected hybrid LC-ωPBE are single points on HSE06's structures. The values in r²SCAN+rVV10 and the GGA RPBE are single points on r²SCAN's structures. The periodic images of each stage's fitted dipole are removed by this study's own model of layered dielectrics. Every functional's start, top and end were solved with a search for lower electronic states. This is one step at one site of one model, and another mechanism can be lower. The energies have no vibrations, tunnelling or temperature.", "known_errors": "Against 10 measured activation energies of H₂'s reaction with dangling bonds and of the H's loss, with zero-point terms, HSE06 was 0.35 eV off on average (16% of their size). That missed our marks, but beat predicting no change between like cases. The others' mean misses were: HISS 0.36 eV (17%), r²SCAN 0.39 eV (18%). At the Si and Ge of a channel, its barriers counted from H₂ in the gas were on average 0.33 eV too low (21%), and its energies to free an H atom 0.48 eV too high (18%). Some of the measured barriers count from H₂ dissolved in the oxide, which could move that first error by 0.1 eV (6%) either way. Those are all in Si, SiGe, SiC or SiO₂, and no other material's, passivant's or step's energy was checked. In 162 cases drawn at random, a wider search from another seed found a top over 0.1 eV lower in r²SCAN for 11, by up to 1.05 eV (65% of its barrier). In 124 cases, VASP's r²SCAN barrier on the same structures differed by 0.01 eV on average (0.9%).", "notes": ["In HSE06 and r²SCAN the step between the relaxed ends differs from its name, as O133–Si171 also forms.", "In HSE06 the program warned that the band's images may be in different electronic states.", "The two paths differ in whether Hf43–O133 changes, so some of the functionals' spread may come from that."], "conventions": "The reaction energy is the end's less the start's. Each is this route's own local minimum, with the reactants or the products side by side, and their lowest form can lie well under it. Atoms keep their numbers in the clean stack, but for added ones and the site's own H, which follow those, and z runs across the layers. Each near atom is given in one periodic image, so a bond may cross the cell's edge. An IAO charge is an atom's charge in our DFT code's intrinsic atomic orbitals.", "bonds_in_HSE06": {"broken": ["Hf43–O133", "Si171–O248"], "formed": ["O133–Si171", "O248–H268"]}, "barrier_eV": {"HSE06": 0.58, "HISS": 0.63, "LC-ωPBE": 0.64, "r²SCAN": 0.47, "r²SCAN+rVV10": 0.47, "RPBE": 0.68}, "reverse_barrier_eV": {"HSE06": 0.53, "HISS": 0.41, "LC-ωPBE": 0.22, "r²SCAN": 0.46, "r²SCAN+rVV10": 0.44, "RPBE": 0.84}, "reaction_energy_eV": {"HSE06": 0.04, "HISS": 0.22, "LC-ωPBE": 0.41, "r²SCAN": 0.02, "r²SCAN+rVV10": 0.03, "RPBE": -0.15}, "eV over the neutral site alone and a free H atom": {"start": {"HSE06": 0.03, "HISS": 0.02, "LC-ωPBE": 0.03, "r²SCAN": -0.07, "r²SCAN+rVV10": -0.14, "RPBE": 0.09}, "top": {"HSE06": 0.6, "HISS": 0.65, "LC-ωPBE": 0.67, "r²SCAN": 0.4, "r²SCAN+rVV10": 0.33, "RPBE": 0.77}, "end": {"HSE06": 0.07, "HISS": 0.24, "LC-ωPBE": 0.45, "r²SCAN": -0.05, "r²SCAN+rVV10": -0.11, "RPBE": -0.06}}, "agreement_of_the_functionals": {"spread_of_the_barrier": "0.21 eV, or 36% of HSE06's barrier", "all_give_the_reaction_energy_one_sign": false}, "paths": {"HSE06": {"distance_along_it_angstrom": [0.0, 1.34, 2.59, 4.3, 6.05, 7.34, 8.95], "uncorrected_energy_eV": [0.0, 0.16, 0.2, 0.56, 0.58, 0.13, 0.05], "lengths_angstrom": {"Hf43–O133": [2.24, 2.42, 2.56, 2.5, 2.54, 2.58, 2.86], "O133–Si171": [2.4, 1.93, 1.67, 1.67, 1.64, 1.64, 1.6], "Si171–O248": [1.7, 1.97, 2.57, 2.57, 2.77, 2.9, 2.92], "O248–H268": [5.9, 5.12, 4.33, 2.79, 1.75, 0.98, 0.98]}}, "r²SCAN": {"distance_along_it_angstrom": [0.0, 1.73, 3.19, 5.29, 6.98, 7.99, 9.42], "uncorrected_energy_eV": [0.0, 0.0, 0.15, 0.47, 0.43, 0.13, 0.02], "lengths_angstrom": {"O133–Si171": [2.42, 2.41, 1.67, 1.67, 1.64, 1.64, 1.61], "Si171–O248": [1.7, 1.7, 2.61, 2.63, 2.82, 2.9, 2.93], "O248–H268": [6.27, 5.1, 4.4, 2.53, 1.52, 0.97, 0.98]}}}, "hydrogen's_vibrations_in_r²SCAN": {"moving_atoms_with_all_others_held": ["H268"], "harmonic_modes_per_cm": {"start": [32, 192, 199], "top": [115, 443, 788], "end": [586, 1220, 3253]}, "note": "The top's unstable mode needs atoms that are held here, so it isn't among these, and the top's zero-point term keeps a mode too many.", "zero_point_energy_to_add_eV": {"barrier": {"H": 0.057, "D": 0.04}, "reverse_barrier": {"H": -0.23, "D": -0.163}, "reaction_energy": {"H": 0.287, "D": 0.203}}}, "rates": {"about": "Estimates as (kT/h) exp(−barrier/kT), with any zero-point term above, and with no entropy or tunnelling. They are for atoms that already lie as at that end, so the supply of a reactant isn't in them. A barrier under 0.15 eV has none, nor has a path with no top between its ends, or an end that is held or that lies over a dip. The isotope ratio is from the harmonic partition functions of the modes above. An error of 0.1 eV is a factor of 18 at 125 °C, and of 6 at 400 °C.", "forward at 125 °C": {"log10_per_second": {"HSE06": 4.9, "HISS": 4.2, "LC-ωPBE": 4.1, "r²SCAN": 6.2, "r²SCAN+rVV10": 6.2, "RPBE": 3.6}, "spread_in_decades": 2.6, "rate_over_that_with_D_for_every_moving_H": 0.8}, "forward at 400 °C": {"log10_per_second": {"HSE06": 8.4, "HISS": 8.0, "LC-ωPBE": 7.9, "r²SCAN": 9.2, "r²SCAN+rVV10": 9.2, "RPBE": 7.6}, "spread_in_decades": 1.6, "rate_over_that_with_D_for_every_moving_H": 0.9}, "reverse at 125 °C": {"log10_per_second": {"HSE06": 9.1, "HISS": 10.6, "r²SCAN": 10.0, "r²SCAN+rVV10": 10.3, "RPBE": 5.2}, "spread_in_decades": 5.4, "rate_over_that_with_D_for_every_moving_H": 4.9}, "reverse at 400 °C": {"log10_per_second": {"HSE06": 10.9, "HISS": 11.8, "r²SCAN": 11.4, "r²SCAN+rVV10": 11.6, "RPBE": 8.6}, "spread_in_decades": 3.2, "rate_over_that_with_D_for_every_moving_H": 2.1}}, "electrons_in_HSE06": {"gap of monoclinic HfO₂, eV": 5.68, "start": {"iao_charges": {"H268": 0.01, "Si171": 1.77, "O248": -0.88}, "hirshfeld_spins": {"H268": 0.88}, "localised orbitals over the valence edge of monoclinic HfO₂": [{"eV": 0.34, "spin": "up", "filling": 1.0, "largest_shares": {"H268": 0.86}}]}, "top": {"iao_charges": {"H268": 0.04, "Si171": 1.78, "O248": -0.86}, "hirshfeld_spins": {"H268": 0.43, "Hf44": 0.16, "O248": 0.15, "O191": 0.07}, "localised orbitals over the valence edge of monoclinic HfO₂": [{"eV": 1.67, "spin": "up", "filling": 1.0, "largest_shares": {"H268": 0.43, "O248": 0.21, "O191": 0.12}}, {"eV": 5.05, "spin": "down", "filling": 0.0, "largest_shares": {"H268": 0.45, "Hf44": 0.12, "O248": 0.1}}]}, "end": {"iao_charges": {"H268": 0.38, "Si171": 1.77, "O248": -0.83}, "hirshfeld_spins": {"Hf41": 0.28, "Hf48": 0.27, "Hf32": 0.09, "O116": 0.05}, "localised orbitals over the valence edge of monoclinic HfO₂": [{"eV": 4.7, "spin": "up", "filling": 1.0, "largest_shares": {"Hf41": 0.22, "Hf48": 0.21, "O116": 0.1, "O109": 0.06}}]}}, "ends_in_HSE06": {"start": [{"atom": "H268", "bonds_angstrom": {}}, {"atom": "Si171", "bonds_angstrom": {"O142": 1.571, "O135": 1.627, "O253": 1.642, "O248": 1.699}, "bond_angles_degrees": [98.2, 103.3, 107.9, 109.8, 112.8, 122.6]}, {"atom": "O248", "bonds_angstrom": {"Si189": 1.691, "Si171": 1.699, "Hf48": 2.335}, "bond_angles_degrees": [90.7, 116.0, 153.3]}], "end": [{"atom": "H268", "bonds_angstrom": {"O248": 0.977}}, {"atom": "Si171", "bonds_angstrom": {"O142": 1.596, "O133": 1.604, "O253": 1.617, "O135": 1.618}, "bond_angles_degrees": [103.3, 104.0, 110.3, 110.8, 111.3, 116.3]}, {"atom": "O248", "bonds_angstrom": {"H268": 0.977, "Si189": 1.666, "Hf48": 2.453}, "bond_angles_degrees": [112.1, 115.2, 124.7]}]}, "near_atoms_in_HSE06_angstrom": {"start": {"H268": [-3.63, 1.27, 2.7], "O248": [1.56, 0.35, 0.06], "O191": [-0.31, -1.66, -1.2], "O135": [-0.67, 1.64, -0.69], "Si189": [1.82, -1.19, 0.69], "O242": [0.59, -1.76, 1.54], "O142": [0.68, 2.27, 1.52], "Si171": [0.78, 1.86, 0.0], "O121": [1.11, 0.38, -2.47], "O267": [-1.7, -0.85, 2.17], "O244": [2.12, -2.29, -0.46], "Hf48": [2.92, 0.95, -1.74], "O253": [1.8, 2.61, -1.05], "O232": [2.92, -1.0, 1.84], "Si186": [1.39, 2.34, 2.95], "O233": [3.99, -0.57, -0.66], "O133": [0.07, 4.14, -0.27], "O218": [2.78, 1.49, 2.9], "Hf50": [-1.66, 3.35, -1.51], "Si151": [3.67, 0.14, 2.69], "O237": [4.98, 0.43, 1.73], "Hf43": [1.5, 4.68, -1.91], "O235": [-1.71, 0.46, 5.16], "Si157": [-0.5, 5.63, 0.05], "O260": [-4.27, 4.14, 2.0], "O140": [-4.66, 3.43, 4.68]}, "top, those over 0.1 Å from the start": {"H268": [0.0, 0.0, 0.0], "O248": [1.74, 0.12, 0.04], "O191": [-0.37, -1.7, -1.31], "O135": [-0.76, 1.95, -0.8], "Si189": [1.94, -1.34, 0.72], "O242": [0.68, -1.88, 1.56], "O142": [0.66, 2.07, 1.47], "Si171": [0.49, 2.59, 0.0], "O121": [1.03, 0.51, -2.47], "O267": [-1.58, -0.81, 2.17], "O244": [2.15, -2.47, -0.44], "Hf48": [2.79, 0.93, -1.57], "O253": [1.77, 2.75, -1.0], "O232": [3.04, -1.2, 1.9], "Si186": [1.37, 2.22, 2.91], "O233": [4.07, -0.66, -0.63], "O133": [0.09, 4.18, 0.01], "O218": [2.74, 1.36, 2.88], "Hf50": [-1.87, 3.49, -1.67], "Si151": [3.69, 0.03, 2.71], "Hf43": [1.56, 4.77, -1.98], "O235": [-1.69, 0.36, 5.16]}, "end, those over 0.1 Å from the start": {"H268": [1.28, 0.57, 0.82], "O248": [1.64, -0.06, 0.16], "O135": [-0.72, 1.85, -0.75], "Si189": [1.96, -1.55, 0.82], "O242": [0.74, -2.13, 1.68], "O142": [0.83, 1.96, 1.39], "Si171": [0.5, 2.62, -0.02], "O267": [-1.46, -0.82, 2.1], "O244": [2.19, -2.58, -0.4], "O253": [1.75, 2.83, -1.02], "O232": [3.06, -1.27, 1.96], "Si186": [1.4, 2.17, 2.91], "O233": [4.02, -0.67, -0.6], "O133": [-0.06, 4.11, 0.18], "O218": [2.76, 1.28, 2.92], "Hf50": [-1.87, 3.42, -1.63], "Si151": [3.73, -0.04, 2.75], "O237": [5.0, 0.31, 1.78], "Hf43": [1.58, 4.78, -2.06], "O235": [-1.69, 0.33, 5.14]}}, "other_routes_in_r²SCAN": ["Its start had the H atom bonded to the stack, and not free.", "Its start had the H atom bonded to the stack, and not free.", "Its start had the H atom bonded to the stack, and not free."], "run_times": ["r²SCAN relaxation in our DFT code (267 atoms): 128 s on 16 vCPUs (AMD EPYC).", "r²SCAN single point with a search for lower states in our DFT code, 4 runs (267 to 268 atoms): 174 to 259 s each on 32 vCPUs (AMD EPYC).", "sketches of the reaction's routes from a model of springs: 4 s on 2 vCPUs (AMD EPYC).", "searches for saddles and their ends with a learned potential, and not DFT (268 atoms): 151 s on one shared H100.", "r²SCAN single point in our DFT code, 4 runs (268 atoms): 214 to 549 s each on 16 vCPUs (AMD EPYC, Intel Xeon, Intel Xeon 6975P-C).", "r²SCAN relaxation of a reaction's end in our DFT code, 8 runs (268 atoms): 345 to 1,327 s each on 16 vCPUs (AMD EPYC, Intel Xeon, Intel Xeon Platinum 8488C).", "search of the reaction's routes with the learned potential PET-MAD (268 atoms): 1,200 s on 16 vCPUs (Intel Xeon).", "r²SCAN elastic band in our DFT code (268 atoms): 4,373 s on 32 vCPUs (AMD EPYC).", "HSE06 relaxation in our DFT code (267 atoms): 445 s on 32 vCPUs (AMD EPYC).", "HSE06 single point with a search for lower states in our DFT code (267 atoms): 61 s on one H200.", "HSE06 relaxation of a reaction's end in our DFT code (268 atoms): 5,386 s on 32 vCPUs (Intel Xeon).", "HSE06 relaxation of a reaction's end in our DFT code (268 atoms): 40 s on one H100.", "HSE06 elastic band in our DFT code (268 atoms): 893 s on one H100.", "HSE06 single point with a search for lower states in our DFT code, 3 runs (268 atoms): 58 to 62 s each on one H100.", "HISS single point with a search for lower states in our DFT code, 3 runs (268 atoms): 71 to 79 s each on one H100.", "HISS single point with a search for lower states in our DFT code (267 atoms): 89 s on one H200.", "RPBE single point with a search for lower states in our DFT code, 4 runs (267 to 268 atoms): 93 to 179 s each on 32 vCPUs (AMD EPYC, Intel Xeon).", "r²SCAN+rVV10 single point with a search for lower states in our DFT code, 4 runs (267 to 268 atoms): 155 to 268 s each on 32 vCPUs (AMD EPYC, Intel Xeon).", "LC-ωPBE single point with a search for lower states in our DFT code, 3 runs (268 atoms): 142 to 159 s each on one H100.", "LC-ωPBE single point with a search for lower states in our DFT code (267 atoms): 4,262 s on 32 vCPUs (AMD EPYC).", "r²SCAN displacements of hydrogen in our DFT code, 3 runs (268 atoms): 1,075 to 2,930 s each on 16 vCPUs (Intel Xeon)."]}